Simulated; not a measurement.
{"material": "amorphous Ta₀.₇Sc₀.₃O₂.₂ on 4H-SiC", "family": "amorphous insulators on GaN and silicon carbide", "design": {"channel": "4H-SiC", "host": "Ta", "guest": "Sc", "share": 0.3, "nitrogen": 0}, "what": "one periodic stack of amorphous Ta₀.₇Sc₀.₃O₂.₂ and 4H-SiC(0001), with two interfaces", "formula": "Sc9Ta21C120H24O78Si120", "method": "Quenched from the melt with the learned potential PET-MAD, and partly relaxed in r²SCAN with the channel's inner planes held. The barriers use this stack's line-up, HSE06 edges for the channel, and dielectric-dependent PBE0 edges for the vibrating glass. The channel is two mirrored halves, whose backs are capped with hydrogen and face each other across a gap.", "check_against_measurements": {"summary": "Barriers for holes were compared with 18 photoemission values from three groups, mostly of simple oxides on GaN. A change of insulator within one group's values was 0.63 eV off, against 1.03 eV for predicting no change, but among the metal oxides alone it was hardly better than predicting no change. Barriers for electrons failed the same check (1.6 eV off, no better than no change), and oxynitrides, the interface's own dipole and the other properties are unchecked.", "properties": {"barrier for holes": {"bar": "missed, with an error in a change of 0.63 eV, where 0.5 was allowed and predicting no change gives 1.03", "least_change_taken_as_resolved": "0.65 eV"}}, "failed": {"barrier for electrons": "an error in a change of 1.63 eV, against a bar of 0.50 and 1.60 for predicting no change"}}, "known_limit": "Against 12 measured cases on GaN and SiC, ten of this method's conduction edges were within about 0.8 eV, as often high as low. MgO's was about 3 eV too low, and that of an oxide of Al and Ti 1.5 eV too high. So a change in the barrier for electrons between insulators was no better than predicting none.", "caveats": ["By our own rule, a cell is partly crystallised if its cations' strongest Bragg peak is over half a perfect crystal's. Glassy ones have 0.15 to 0.4 of it, and some lie between.", "The hybrid's gaps of these glasses can miss those of real films by about 2 eV either way. Silica's is 9.9 eV against a measured 8.9 (Afanas'ev and Stesmans, 2000), and MgO's barriers on GaN are 2.3 eV for holes and 0.1 for electrons, against a measured 1.2 and 2.8 (Supardan and colleagues, 2019)."], "quench_ps": 13.8, "partly_crystallised": false, "strongest_bragg_peak_of_the_cations": 0.333, "barriers_ev": {"electrons": 0.715, "holes": 1.979}, "r2scan_gap_at_one_k_point_ev": 2.921, "largest_force_left_ev_angstrom": 0.164, "structure_from_learned_potential": {"lattice_angstrom": [[9.228, 5.328, 0.0], [-9.228, 5.328, 0.0], [0.0, 0.0, 45.725]], "sites_fractional": [["Si", 0.9959, 0.5014, 0.5975], ["Si", 0.1655, 0.8345, 0.5996], ["Si", 0.0008, 0.0054, 0.5984], ["Si", 0.1634, 0.3417, 0.5998], ["Si", 0.3341, 0.6694, 0.5972], ["Si", 0.3331, 0.1734, 0.6014], ["Si", 0.4949, 0.4977, 0.6006], ["Si", 0.6727, 0.8408, 0.6012], ["Si", 0.4971, 0.9986, 0.6009], ["Si", 0.6677, 0.3387, 0.6003], ["Si", 0.8319, 0.6669, 0.5987], ["Si", 0.8344, 0.1689, 0.5998], ["C", 0.1653, 0.6689, 0.5851], ["C", 0.3327, 0.0042, 0.587], ["C", 0.168, 0.1736, 0.5865], ["C", 0.3328, 0.5019, 0.5854], ["C", 0.5039, 0.8373, 0.586], ["C", 0.4992, 0.3347, 0.5863], ["C", 0.6635, 0.6684, 0.5874], ["C", 0.8343, 0.0035, 0.5851], ["C", 0.6648, 0.1675, 0.5877], ["C", 0.8314, 0.5018, 0.5843], ["C", 0.0, 0.8364, 0.5859], ["C", 0.9969, 0.3352, 0.5848], ["Si", 0.1661, 0.6671, 0.544], ["Si", 0.3335, 0.0012, 0.545], ["Si", 0.1673, 0.1683, 0.5447], ["Si", 0.3333, 0.4999, 0.5442], ["Si", 0.5015, 0.8345, 0.5445], ["Si", 0.4996, 0.3333, 0.5448], ["Si", 0.6655, 0.6669, 0.545], ["Si", 0.8332, 0.0005, 0.5442], ["Si", 0.666, 0.1666, 0.5452], ["Si", 0.8327, 0.5, 0.5438], ["Si", 0.0002, 0.8338, 0.5444], ["Si", 0.9993, 0.3332, 0.544], ["C", 0.1667, 0.5, 0.5306], ["C", 0.3333, 0.8333, 0.5306], ["C", 0.1667, 1.0, 0.5306], ["C", 0.3333, 0.3333, 0.5306], ["C", 0.5, 0.6667, 0.5306], ["C", 0.5, 0.1667, 0.5306], ["C", 0.6667, 0.5, 0.5306], ["C", 0.8333, 0.8333, 0.5306], ["C", 0.6667, 1.0, 0.5306], ["C", 0.8333, 0.3333, 0.5306], ["C", 0.0, 0.6667, 0.5306], ["C", 0.0, 0.1667, 0.5306], ["Si", 0.1667, 0.5, 0.4892], ["Si", 0.3333, 0.8333, 0.4892], ["Si", 0.1667, 1.0, 0.4892], ["Si", 0.3333, 0.3333, 0.4892], ["Si", 0.5, 0.6667, 0.4892], ["Si", 0.5, 0.1667, 0.4892], ["Si", 0.6667, 0.5, 0.4892], ["Si", 0.8333, 0.8333, 0.4892], ["Si", 0.6667, 1.0, 0.4892], ["Si", 0.8333, 0.3333, 0.4892], ["Si", 0.0, 0.6667, 0.4892], ["Si", 0.0, 0.1667, 0.4892], ["C", 0.1667, 0.6667, 0.4754], ["C", 0.3333, 0.0, 0.4754], ["C", 0.1667, 0.1667, 0.4754], ["C", 0.3333, 0.5, 0.4754], ["C", 0.5, 0.8333, 0.4754], ["C", 0.5, 0.3333, 0.4754], ["C", 0.6667, 0.6667, 0.4754], ["C", 0.8333, 0.0, 0.4754], ["C", 0.6667, 0.1667, 0.4754], ["C", 0.8333, 0.5, 0.4754], ["C", 0.0, 0.8333, 0.4754], ["C", 0.0, 0.3333, 0.4754], ["Si", 0.1667, 0.6667, 0.4341], ["Si", 0.3333, 0.0, 0.4341], ["Si", 0.1667, 0.1667, 0.4341], ["Si", 0.3333, 0.5, 0.4341], ["Si", 0.5, 0.8333, 0.4341], ["Si", 0.5, 0.3333, 0.4341], ["Si", 0.6667, 0.6667, 0.4341], ["Si", 0.8333, 0.0, 0.4341], ["Si", 0.6667, 0.1667, 0.4341], ["Si", 0.8333, 0.5, 0.4341], ["Si", 0.0, 0.8333, 0.4341], ["Si", 0.0, 0.3333, 0.4341], ["C", 1.0, 0.5, 0.4205], ["C", 0.1667, 0.8333, 0.4205], ["C", 0.0, 0.0, 0.4205], ["C", 0.1667, 0.3333, 0.4205], ["C", 0.3333, 0.6667, 0.4205], ["C", 0.3333, 0.1667, 0.4205], ["C", 0.5, 0.5, 0.4205], ["C", 0.6667, 0.8333, 0.4205], ["C", 0.5, 1.0, 0.4205], ["C", 0.6667, 0.3333, 0.4205], ["C", 0.8333, 0.6667, 0.4205], ["C", 0.8333, 0.1667, 0.4205], ["Si", 1.0, 0.5, 0.3791], ["Si", 0.1667, 0.8333, 0.3791], ["Si", 0.0, 0.0, 0.3791], ["Si", 0.1667, 0.3333, 0.3791], ["Si", 0.3333, 0.6667, 0.3791], ["Si", 0.3333, 0.1667, 0.3791], ["Si", 0.5, 0.5, 0.3791], ["Si", 0.6667, 0.8333, 0.3791], ["Si", 0.5, 1.0, 0.3791], ["Si", 0.6667, 0.3333, 0.3791], ["Si", 0.8333, 0.6667, 0.3791], ["Si", 0.8333, 0.1667, 0.3791], ["C", 0.1667, 0.6667, 0.3653], ["C", 0.3333, 0.0, 0.3653], ["C", 0.1667, 0.1667, 0.3653], ["C", 0.3333, 0.5, 0.3653], ["C", 0.5, 0.8333, 0.3653], ["C", 0.5, 0.3333, 0.3653], ["C", 0.6667, 0.6667, 0.3653], ["C", 0.8333, 0.0, 0.3653], ["C", 0.6667, 0.1667, 0.3653], ["C", 0.8333, 0.5, 0.3653], ["C", 0.0, 0.8333, 0.3653], ["C", 0.0, 0.3333, 0.3653], ["H", 0.1667, 0.6667, 0.3419], ["H", 0.3333, 0.0, 0.3419], ["H", 0.1667, 0.1667, 0.3419], ["H", 0.3333, 0.5, 0.3419], ["H", 0.5, 0.8333, 0.3419], ["H", 0.5, 0.3333, 0.3419], ["H", 0.6667, 0.6667, 0.3419], ["H", 0.8333, 0.0, 0.3419], ["H", 0.6667, 0.1667, 0.3419], ["H", 0.8333, 0.5, 0.3419], ["H", 0.0, 0.8333, 0.3419], ["H", 0.0, 0.3333, 0.3419], ["Si", 0.9987, 0.5038, 0.0004], ["Si", 0.162, 0.8303, 0.0017], ["Si", 0.9969, 0.001, 0.999], ["Si", 0.1718, 0.3363, 0.0003], ["Si", 0.3302, 0.6644, 0.9997], ["Si", 0.3354, 0.1695, 0.0003], ["Si", 0.5017, 0.5002, 0.0006], ["Si", 0.6684, 0.8345, 0.9985], ["Si", 0.4948, 0.9983, 0.9976], ["Si", 0.6703, 0.333, 0.0], ["Si", 0.8346, 0.6692, 0.001], ["Si", 0.836, 0.1696, 0.9993], ["C", 0.1661, 0.6661, 0.0144], ["C", 0.331, 0.9999, 0.0135], ["C", 0.1664, 0.1666, 0.0134], ["C", 0.3357, 0.502, 0.0141], ["C", 0.4992, 0.8329, 0.0117], ["C", 0.5027, 0.3335, 0.0138], ["C", 0.6671, 0.6685, 0.0134], ["C", 0.8321, 0.0016, 0.0133], ["C", 0.6656, 0.1637, 0.0127], ["C", 0.8327, 0.5013, 0.0144], ["C", 0.9988, 0.8362, 0.0144], ["C", 0.0023, 0.3367, 0.0132], ["Si", 0.1666, 0.6662, 0.0554], ["Si", 0.3332, 0.0003, 0.0549], ["Si", 0.1664, 0.1662, 0.0548], ["Si", 0.3337, 0.5005, 0.0552], ["Si", 0.5001, 0.8335, 0.0541], ["Si", 0.5006, 0.3332, 0.0551], ["Si", 0.6667, 0.6673, 0.0549], ["Si", 0.8329, 0.0003, 0.0547], ["Si", 0.6662, 0.1656, 0.0545], ["Si", 0.8331, 0.5001, 0.0554], ["Si", 0.9998, 0.8344, 0.0553], ["Si", 0.0003, 0.3339, 0.0548], ["C", 0.1667, 0.5, 0.0687], ["C", 0.3333, 0.8333, 0.0687], ["C", 0.1667, 1.0, 0.0687], ["C", 0.3333, 0.3333, 0.0687], ["C", 0.5, 0.6667, 0.0687], ["C", 0.5, 0.1667, 0.0687], ["C", 0.6667, 0.5, 0.0687], ["C", 0.8333, 0.8333, 0.0687], ["C", 0.6667, 1.0, 0.0687], ["C", 0.8333, 0.3333, 0.0687], ["C", 0.0, 0.6667, 0.0687], ["C", 0.0, 0.1667, 0.0687], ["Si", 0.1667, 0.5, 0.1101], ["Si", 0.3333, 0.8333, 0.1101], ["Si", 0.1667, 1.0, 0.1101], ["Si", 0.3333, 0.3333, 0.1101], ["Si", 0.5, 0.6667, 0.1101], ["Si", 0.5, 0.1667, 0.1101], ["Si", 0.6667, 0.5, 0.1101], ["Si", 0.8333, 0.8333, 0.1101], ["Si", 0.6667, 1.0, 0.1101], ["Si", 0.8333, 0.3333, 0.1101], ["Si", 0.0, 0.6667, 0.1101], ["Si", 0.0, 0.1667, 0.1101], ["C", 0.1667, 0.6667, 0.1239], ["C", 0.3333, 0.0, 0.1239], ["C", 0.1667, 0.1667, 0.1239], ["C", 0.3333, 0.5, 0.1239], ["C", 0.5, 0.8333, 0.1239], ["C", 0.5, 0.3333, 0.1239], ["C", 0.6667, 0.6667, 0.1239], ["C", 0.8333, 0.0, 0.1239], ["C", 0.6667, 0.1667, 0.1239], ["C", 0.8333, 0.5, 0.1239], ["C", 0.0, 0.8333, 0.1239], ["C", 0.0, 0.3333, 0.1239], ["Si", 0.1667, 0.6667, 0.1652], ["Si", 0.3333, 0.0, 0.1652], ["Si", 0.1667, 0.1667, 0.1652], ["Si", 0.3333, 0.5, 0.1652], ["Si", 0.5, 0.8333, 0.1652], ["Si", 0.5, 0.3333, 0.1652], ["Si", 0.6667, 0.6667, 0.1652], ["Si", 0.8333, 0.0, 0.1652], ["Si", 0.6667, 0.1667, 0.1652], ["Si", 0.8333, 0.5, 0.1652], ["Si", 0.0, 0.8333, 0.1652], ["Si", 0.0, 0.3333, 0.1652], ["C", 1.0, 0.5, 0.1788], ["C", 0.1667, 0.8333, 0.1788], ["C", 0.0, 0.0, 0.1788], ["C", 0.1667, 0.3333, 0.1788], ["C", 0.3333, 0.6667, 0.1788], ["C", 0.3333, 0.1667, 0.1788], ["C", 0.5, 0.5, 0.1788], ["C", 0.6667, 0.8333, 0.1788], ["C", 0.5, 1.0, 0.1788], ["C", 0.6667, 0.3333, 0.1788], ["C", 0.8333, 0.6667, 0.1788], ["C", 0.8333, 0.1667, 0.1788], ["Si", 1.0, 0.5, 0.2203], ["Si", 0.1667, 0.8333, 0.2203], ["Si", 0.0, 0.0, 0.2203], ["Si", 0.1667, 0.3333, 0.2203], ["Si", 0.3333, 0.6667, 0.2203], ["Si", 0.3333, 0.1667, 0.2203], ["Si", 0.5, 0.5, 0.2203], ["Si", 0.6667, 0.8333, 0.2203], ["Si", 0.5, 1.0, 0.2203], ["Si", 0.6667, 0.3333, 0.2203], ["Si", 0.8333, 0.6667, 0.2203], ["Si", 0.8333, 0.1667, 0.2203], ["C", 0.1667, 0.6667, 0.2341], ["C", 0.3333, 0.0, 0.2341], ["C", 0.1667, 0.1667, 0.2341], ["C", 0.3333, 0.5, 0.2341], ["C", 0.5, 0.8333, 0.2341], ["C", 0.5, 0.3333, 0.2341], ["C", 0.6667, 0.6667, 0.2341], ["C", 0.8333, 0.0, 0.2341], ["C", 0.6667, 0.1667, 0.2341], ["C", 0.8333, 0.5, 0.2341], ["C", 0.0, 0.8333, 0.2341], ["C", 0.0, 0.3333, 0.2341], ["H", 0.1667, 0.6667, 0.2575], ["H", 0.3333, 0.0, 0.2575], ["H", 0.1667, 0.1667, 0.2575], ["H", 0.3333, 0.5, 0.2575], ["H", 0.5, 0.8333, 0.2575], ["H", 0.5, 0.3333, 0.2575], ["H", 0.6667, 0.6667, 0.2575], ["H", 0.8333, 0.0, 0.2575], ["H", 0.6667, 0.1667, 0.2575], ["H", 0.8333, 0.5, 0.2575], ["H", 0.0, 0.8333, 0.2575], ["H", 0.0, 0.3333, 0.2575], ["O", 0.9871, 0.5131, 0.9645], ["O", 0.5002, 0.2331, 0.6888], ["O", 0.4981, 0.4874, 0.9653], ["O", 0.8444, 0.4957, 0.9157], ["O", 0.9124, 0.0925, 0.7377], ["O", 0.2835, 0.9373, 0.6846], ["O", 0.309, 0.6476, 0.9638], ["Ta", 0.5479, 0.129, 0.8845], ["Sc", 0.1307, 0.032, 0.888], ["O", 0.6779, 0.3595, 0.6354], ["Ta", 0.4995, 0.7602, 0.8703], ["O", 0.3609, 0.0608, 0.9], ["Ta", 0.8485, 0.0201, 0.6636], ["O", 0.9815, 0.0049, 0.9634], ["O", 0.4539, 0.6815, 0.7447], ["O", 0.1008, 0.8693, 0.8581], ["O", 0.1801, 0.5922, 0.6785], ["O", 0.4276, 0.778, 0.6912], ["O", 0.1987, 0.6548, 0.7388], ["O", 0.8323, 0.6566, 0.6338], ["O", 0.5221, 0.7944, 0.8261], ["Ta", 0.7938, 0.7172, 0.7872], ["O", 0.5224, 0.0401, 0.7255], ["Ta", 0.3865, 0.0883, 0.7158], ["O", 0.5971, 0.281, 0.8607], ["O", 0.6477, 0.8212, 0.9012], ["O", 0.877, 0.4018, 0.6833], ["O", 0.3383, 0.4789, 0.9153], ["Ta", 0.4322, 0.3589, 0.6717], ["O", 0.5368, 0.9632, 0.8678], ["Ta", 0.0404, 0.4059, 0.6647], ["O", 0.8675, 0.8712, 0.816], ["O", 0.9626, 0.9568, 0.6877], ["O", 0.857, 0.1906, 0.9631], ["O", 0.2239, 0.0422, 0.7975], ["O", 0.1524, 0.3679, 0.6348], ["O", 0.0865, 0.8866, 0.9207], ["Ta", 0.3909, 0.3548, 0.9339], ["O", 0.4699, 0.4716, 0.6361], ["Sc", 0.1663, 0.7988, 0.7647], ["Sc", 0.0368, 0.1892, 0.9374], ["O", 0.1739, 0.8378, 0.6359], ["O", 0.848, 0.1671, 0.6357], ["O", 0.2126, 0.1968, 0.9173], ["O", 0.8548, 0.5515, 0.8539], ["O", 0.1058, 0.1085, 0.8484], ["O", 0.3681, 0.721, 0.9018], ["O", 0.9374, 0.6821, 0.6852], ["O", 0.9294, 0.0236, 0.9077], ["O", 0.3247, 0.1809, 0.6381], ["O", 0.4756, 0.9694, 0.637], ["Ta", 0.4408, 0.5539, 0.8239], ["O", 0.7246, 0.0095, 0.6939], ["O", 0.1235, 0.6614, 0.9164], ["O", 0.3573, 0.8579, 0.7823], ["Ta", 0.4799, 0.7849, 0.7835], ["O", 0.2498, 0.1769, 0.6934], ["Sc", 0.9626, 0.8068, 0.7182], ["Ta", 0.9807, 0.6931, 0.9339], ["O", 0.3611, 0.4604, 0.6953], ["O", 0.4676, 0.9918, 0.9626], ["O", 0.3313, 0.5838, 0.7955], ["O", 0.9576, 0.6298, 0.7427], ["O", 0.7039, 0.1934, 0.9114], ["O", 0.8177, 0.708, 0.9108], ["O", 0.0007, 0.2178, 0.68], ["Ta", 0.3321, 0.8134, 0.6602], ["O", 0.1495, 0.8151, 0.9661], ["O", 0.5985, 0.6632, 0.793], ["O", 0.5884, 0.6233, 0.8576], ["O", 0.8266, 0.7863, 0.7497], ["O", 0.5361, 0.3763, 0.9103], ["Ta", 0.8373, 0.3417, 0.9369], ["O", 0.8137, 0.2828, 0.7406], ["O", 0.0035, 0.0124, 0.6343], ["O", 0.3354, 0.5781, 0.8547], ["Sc", 0.1545, 0.0073, 0.6623], ["O", 0.9819, 0.494, 0.6335], ["Ta", 0.8023, 0.5194, 0.6645], ["O", 0.8502, 0.6826, 0.9655], ["Sc", 0.9238, 0.5509, 0.8159], ["O", 0.3329, 0.6813, 0.6325], ["O", 0.7051, 0.8717, 0.637], ["Sc", 0.1013, 0.2109, 0.7183], ["O", 0.114, 0.4114, 0.7216], ["Ta", 0.3215, 0.2267, 0.7807], ["Ta", 0.23, 0.5696, 0.927], ["O", 0.1797, 0.9438, 0.7353], ["O", 0.196, 0.2556, 0.76], ["Ta", 0.734, 0.0797, 0.7342], ["O", 0.0104, 0.4724, 0.784], ["O", 0.7584, 0.5301, 0.7937], ["O", 0.6948, 0.3319, 0.9646], ["O", 0.3452, 0.1776, 0.9639], ["Sc", 0.3008, 0.9887, 0.9418], ["Ta", 0.0661, 0.9483, 0.8263], ["Ta", 0.9899, 0.4727, 0.7447], ["O", 0.65, 0.9542, 0.7667], ["Sc", 0.6982, 0.5149, 0.8785], ["O", 0.034, 0.3773, 0.9221], ["Ta", 0.7916, 0.8553, 0.9271], ["Ta", 0.3191, 0.6057, 0.7147], ["O", 0.1888, 0.3389, 0.9649], ["O", 0.0189, 0.7595, 0.7984], ["O", 0.4338, 0.2173, 0.7509], ["O", 0.6823, 0.8349, 0.9626], ["O", 0.4017, 0.3645, 0.8114], ["O", 0.632, 0.4966, 0.682]]}, "structure_after_r2scan": {"lattice_angstrom": [[9.228, 5.328, 0.0], [-9.228, 5.328, 0.0], [0.0, 0.0, 45.725]], "sites_fractional": [["Si", 0.9954, 0.4979, 0.5974], ["Si", 0.1657, 0.8307, 0.5993], ["Si", 0.0011, 0.0021, 0.5983], ["Si", 0.164, 0.3374, 0.5991], ["Si", 0.3331, 0.6651, 0.5971], ["Si", 0.3332, 0.1696, 0.601], ["Si", 0.4953, 0.4941, 0.6007], ["Si", 0.6727, 0.8371, 0.6009], ["Si", 0.4974, 0.9952, 0.6007], ["Si", 0.6669, 0.3348, 0.6], ["Si", 0.8319, 0.6632, 0.599], ["Si", 0.8353, 0.1658, 0.6], ["C", 0.1649, 0.6653, 0.585], ["C", 0.3331, 0.0009, 0.587], ["C", 0.1681, 0.17, 0.5862], ["C", 0.3335, 0.499, 0.5853], ["C", 0.5033, 0.8336, 0.5861], ["C", 0.4992, 0.3316, 0.5861], ["C", 0.6638, 0.6653, 0.5875], ["C", 0.8347, 0.0008, 0.5852], ["C", 0.6653, 0.1643, 0.5878], ["C", 0.8312, 0.4988, 0.5843], ["C", 0.9998, 0.833, 0.586], ["C", 0.997, 0.3322, 0.5848], ["Si", 0.1659, 0.6664, 0.5439], ["Si", 0.3336, 0.0007, 0.5449], ["Si", 0.1673, 0.1677, 0.5446], ["Si", 0.3336, 0.4995, 0.5442], ["Si", 0.5014, 0.8338, 0.5445], ["Si", 0.4996, 0.3328, 0.5447], ["Si", 0.6655, 0.6662, 0.5451], ["Si", 0.8333, 0.0002, 0.5442], ["Si", 0.6662, 0.166, 0.5452], ["Si", 0.8326, 0.4995, 0.5438], ["Si", 0.0001, 0.8331, 0.5444], ["Si", 0.9991, 0.3326, 0.544], ["C", 0.1667, 0.5, 0.5306], ["C", 0.3333, 0.8333, 0.5306], ["C", 0.1667, 1.0, 0.5306], ["C", 0.3333, 0.3333, 0.5306], ["C", 0.5, 0.6667, 0.5306], ["C", 0.5, 0.1667, 0.5306], ["C", 0.6667, 0.5, 0.5306], ["C", 0.8333, 0.8333, 0.5306], ["C", 0.6667, 1.0, 0.5306], ["C", 0.8333, 0.3333, 0.5306], ["C", 0.0, 0.6667, 0.5306], ["C", 0.0, 0.1667, 0.5306], ["Si", 0.1667, 0.5, 0.4892], ["Si", 0.3333, 0.8333, 0.4892], ["Si", 0.1667, 1.0, 0.4892], ["Si", 0.3333, 0.3333, 0.4892], ["Si", 0.5, 0.6667, 0.4892], ["Si", 0.5, 0.1667, 0.4892], ["Si", 0.6667, 0.5, 0.4892], ["Si", 0.8333, 0.8333, 0.4892], ["Si", 0.6667, 1.0, 0.4892], ["Si", 0.8333, 0.3333, 0.4892], ["Si", 0.0, 0.6667, 0.4892], ["Si", 0.0, 0.1667, 0.4892], ["C", 0.1667, 0.6667, 0.4754], ["C", 0.3333, 0.0, 0.4754], ["C", 0.1667, 0.1667, 0.4754], ["C", 0.3333, 0.5, 0.4754], ["C", 0.5, 0.8333, 0.4754], ["C", 0.5, 0.3333, 0.4754], ["C", 0.6667, 0.6667, 0.4754], ["C", 0.8333, 0.0, 0.4754], ["C", 0.6667, 0.1667, 0.4754], ["C", 0.8333, 0.5, 0.4754], ["C", 0.0, 0.8333, 0.4754], ["C", 0.0, 0.3333, 0.4754], ["Si", 0.1667, 0.6667, 0.4341], ["Si", 0.3333, 0.0, 0.4341], ["Si", 0.1667, 0.1667, 0.4341], ["Si", 0.3333, 0.5, 0.4341], ["Si", 0.5, 0.8333, 0.4341], ["Si", 0.5, 0.3333, 0.4341], ["Si", 0.6667, 0.6667, 0.4341], ["Si", 0.8333, 0.0, 0.4341], ["Si", 0.6667, 0.1667, 0.4341], ["Si", 0.8333, 0.5, 0.4341], ["Si", 0.0, 0.8333, 0.4341], ["Si", 0.0, 0.3333, 0.4341], ["C", 1.0, 0.5, 0.4205], ["C", 0.1667, 0.8333, 0.4205], ["C", 0.0, 0.0, 0.4205], ["C", 0.1667, 0.3333, 0.4205], ["C", 0.3333, 0.6667, 0.4205], ["C", 0.3333, 0.1667, 0.4205], ["C", 0.5, 0.5, 0.4205], ["C", 0.6667, 0.8333, 0.4205], ["C", 0.5, 1.0, 0.4205], ["C", 0.6667, 0.3333, 0.4205], ["C", 0.8333, 0.6667, 0.4205], ["C", 0.8333, 0.1667, 0.4205], ["Si", 1.0, 0.5, 0.3791], ["Si", 0.1667, 0.8333, 0.3791], ["Si", 0.0, 0.0, 0.3791], ["Si", 0.1667, 0.3333, 0.3791], ["Si", 0.3333, 0.6667, 0.3791], ["Si", 0.3333, 0.1667, 0.3791], ["Si", 0.5, 0.5, 0.3791], ["Si", 0.6667, 0.8333, 0.3791], ["Si", 0.5, 1.0, 0.3791], ["Si", 0.6667, 0.3333, 0.3791], ["Si", 0.8333, 0.6667, 0.3791], ["Si", 0.8333, 0.1667, 0.3791], ["C", 0.1667, 0.6667, 0.3653], ["C", 0.3333, 0.0, 0.3653], ["C", 0.1667, 0.1667, 0.3653], ["C", 0.3333, 0.5, 0.3653], ["C", 0.5, 0.8333, 0.3653], ["C", 0.5, 0.3333, 0.3653], ["C", 0.6667, 0.6667, 0.3653], ["C", 0.8333, 0.0, 0.3653], ["C", 0.6667, 0.1667, 0.3653], ["C", 0.8333, 0.5, 0.3653], ["C", 0.0, 0.8333, 0.3653], ["C", 0.0, 0.3333, 0.3653], ["H", 0.1667, 0.6667, 0.3419], ["H", 0.3333, 0.0, 0.3419], ["H", 0.1667, 0.1667, 0.3419], ["H", 0.3333, 0.5, 0.3419], ["H", 0.5, 0.8333, 0.3419], ["H", 0.5, 0.3333, 0.3419], ["H", 0.6667, 0.6667, 0.3419], ["H", 0.8333, 0.0, 0.3419], ["H", 0.6667, 0.1667, 0.3419], ["H", 0.8333, 0.5, 0.3419], ["H", 0.0, 0.8333, 0.3419], ["H", 0.0, 0.3333, 0.3419], ["Si", 0.0, 0.5031, 0.0005], ["Si", 0.163, 0.8298, 0.002], ["Si", 0.998, 0.0, 0.9992], ["Si", 0.1708, 0.3349, 0.9997], ["Si", 0.3309, 0.6636, 0.9997], ["Si", 0.336, 0.1686, 0.0001], ["Si", 0.501, 0.4981, 1.0], ["Si", 0.6667, 0.8339, 1.0], ["Si", 0.4976, 0.9977, 0.9985], ["Si", 0.6706, 0.3324, 0.9999], ["Si", 0.8343, 0.6703, 0.0], ["Si", 0.8366, 0.1694, 0.9995], ["C", 0.1671, 0.6658, 0.0144], ["C", 0.3321, 0.9996, 0.0134], ["C", 0.1674, 0.1663, 0.0131], ["C", 0.3355, 0.5004, 0.0136], ["C", 0.4984, 0.8317, 0.0126], ["C", 0.5032, 0.3328, 0.0135], ["C", 0.6665, 0.6666, 0.0132], ["C", 0.8331, 0.0015, 0.0135], ["C", 0.6668, 0.1641, 0.013], ["C", 0.8333, 0.5023, 0.0137], ["C", 0.9991, 0.8349, 0.0142], ["C", 0.0029, 0.3361, 0.0132], ["Si", 0.1667, 0.666, 0.0554], ["Si", 0.3331, 0.0002, 0.0549], ["Si", 0.1665, 0.1662, 0.0547], ["Si", 0.3337, 0.5001, 0.0549], ["Si", 0.4996, 0.833, 0.0545], ["Si", 0.5007, 0.3331, 0.0549], ["Si", 0.6665, 0.6664, 0.0548], ["Si", 0.8332, 0.0005, 0.0548], ["Si", 0.6665, 0.1657, 0.0546], ["Si", 0.8331, 0.5004, 0.055], ["Si", 0.9996, 0.8339, 0.0552], ["Si", 0.0007, 0.3339, 0.0548], ["C", 0.1667, 0.5, 0.0687], ["C", 0.3333, 0.8333, 0.0687], ["C", 0.1667, 1.0, 0.0687], ["C", 0.3333, 0.3333, 0.0687], ["C", 0.5, 0.6667, 0.0687], ["C", 0.5, 0.1667, 0.0687], ["C", 0.6667, 0.5, 0.0687], ["C", 0.8333, 0.8333, 0.0687], ["C", 0.6667, 1.0, 0.0687], ["C", 0.8333, 0.3333, 0.0687], ["C", 0.0, 0.6667, 0.0687], ["C", 0.0, 0.1667, 0.0687], ["Si", 0.1667, 0.5, 0.1101], ["Si", 0.3333, 0.8333, 0.1101], ["Si", 0.1667, 1.0, 0.1101], ["Si", 0.3333, 0.3333, 0.1101], ["Si", 0.5, 0.6667, 0.1101], ["Si", 0.5, 0.1667, 0.1101], ["Si", 0.6667, 0.5, 0.1101], ["Si", 0.8333, 0.8333, 0.1101], ["Si", 0.6667, 1.0, 0.1101], ["Si", 0.8333, 0.3333, 0.1101], ["Si", 0.0, 0.6667, 0.1101], ["Si", 0.0, 0.1667, 0.1101], ["C", 0.1667, 0.6667, 0.1239], ["C", 0.3333, 0.0, 0.1239], ["C", 0.1667, 0.1667, 0.1239], ["C", 0.3333, 0.5, 0.1239], ["C", 0.5, 0.8333, 0.1239], ["C", 0.5, 0.3333, 0.1239], ["C", 0.6667, 0.6667, 0.1239], ["C", 0.8333, 0.0, 0.1239], ["C", 0.6667, 0.1667, 0.1239], ["C", 0.8333, 0.5, 0.1239], ["C", 0.0, 0.8333, 0.1239], ["C", 0.0, 0.3333, 0.1239], ["Si", 0.1667, 0.6667, 0.1652], ["Si", 0.3333, 0.0, 0.1652], ["Si", 0.1667, 0.1667, 0.1652], ["Si", 0.3333, 0.5, 0.1652], ["Si", 0.5, 0.8333, 0.1652], ["Si", 0.5, 0.3333, 0.1652], ["Si", 0.6667, 0.6667, 0.1652], ["Si", 0.8333, 0.0, 0.1652], ["Si", 0.6667, 0.1667, 0.1652], ["Si", 0.8333, 0.5, 0.1652], ["Si", 0.0, 0.8333, 0.1652], ["Si", 0.0, 0.3333, 0.1652], ["C", 1.0, 0.5, 0.1788], ["C", 0.1667, 0.8333, 0.1788], ["C", 0.0, 0.0, 0.1788], ["C", 0.1667, 0.3333, 0.1788], ["C", 0.3333, 0.6667, 0.1788], ["C", 0.3333, 0.1667, 0.1788], ["C", 0.5, 0.5, 0.1788], ["C", 0.6667, 0.8333, 0.1788], ["C", 0.5, 1.0, 0.1788], ["C", 0.6667, 0.3333, 0.1788], ["C", 0.8333, 0.6667, 0.1788], ["C", 0.8333, 0.1667, 0.1788], ["Si", 1.0, 0.5, 0.2203], ["Si", 0.1667, 0.8333, 0.2203], ["Si", 0.0, 0.0, 0.2203], ["Si", 0.1667, 0.3333, 0.2203], ["Si", 0.3333, 0.6667, 0.2203], ["Si", 0.3333, 0.1667, 0.2203], ["Si", 0.5, 0.5, 0.2203], ["Si", 0.6667, 0.8333, 0.2203], ["Si", 0.5, 1.0, 0.2203], ["Si", 0.6667, 0.3333, 0.2203], ["Si", 0.8333, 0.6667, 0.2203], ["Si", 0.8333, 0.1667, 0.2203], ["C", 0.1667, 0.6667, 0.2341], ["C", 0.3333, 0.0, 0.2341], ["C", 0.1667, 0.1667, 0.2341], ["C", 0.3333, 0.5, 0.2341], ["C", 0.5, 0.8333, 0.2341], ["C", 0.5, 0.3333, 0.2341], ["C", 0.6667, 0.6667, 0.2341], ["C", 0.8333, 0.0, 0.2341], ["C", 0.6667, 0.1667, 0.2341], ["C", 0.8333, 0.5, 0.2341], ["C", 0.0, 0.8333, 0.2341], ["C", 0.0, 0.3333, 0.2341], ["H", 0.1667, 0.6667, 0.2575], ["H", 0.3333, 0.0, 0.2575], ["H", 0.1667, 0.1667, 0.2575], ["H", 0.3333, 0.5, 0.2575], ["H", 0.5, 0.8333, 0.2575], ["H", 0.5, 0.3333, 0.2575], ["H", 0.6667, 0.6667, 0.2575], ["H", 0.8333, 0.0, 0.2575], ["H", 0.6667, 0.1667, 0.2575], ["H", 0.8333, 0.5, 0.2575], ["H", 0.0, 0.8333, 0.2575], ["H", 0.0, 0.3333, 0.2575], ["O", 0.9938, 0.5123, 0.9643], ["O", 0.4985, 0.2191, 0.6887], ["O", 0.4971, 0.4806, 0.9644], ["O", 0.8492, 0.5028, 0.9176], ["O", 0.9076, 0.0677, 0.7377], ["O", 0.2807, 0.926, 0.6844], ["O", 0.3122, 0.6474, 0.9637], ["Ta", 0.5665, 0.092, 0.8823], ["Sc", 0.1915, 0.0303, 0.885], ["O", 0.6744, 0.3511, 0.6352], ["Ta", 0.4932, 0.7142, 0.8716], ["O", 0.3853, 0.0461, 0.8999], ["Ta", 0.8494, 0.009, 0.6636], ["O", 0.9852, 0.0006, 0.9634], ["O", 0.4535, 0.6642, 0.7446], ["O", 0.1184, 0.8437, 0.8592], ["O", 0.1722, 0.5617, 0.6794], ["O", 0.4188, 0.7613, 0.6908], ["O", 0.1962, 0.6384, 0.7386], ["O", 0.8314, 0.6496, 0.6341], ["O", 0.505, 0.7604, 0.8271], ["Ta", 0.7972, 0.6921, 0.7881], ["O", 0.522, 0.0233, 0.7248], ["Ta", 0.3865, 0.0732, 0.7157], ["O", 0.5837, 0.1927, 0.851], ["O", 0.6184, 0.7406, 0.9063], ["O", 0.8701, 0.3837, 0.6825], ["O", 0.3345, 0.4688, 0.9157], ["Ta", 0.4354, 0.3489, 0.6713], ["O", 0.5699, 0.9241, 0.8722], ["Ta", 0.0327, 0.3861, 0.6633], ["O", 0.8697, 0.8413, 0.8184], ["O", 0.9611, 0.9419, 0.6874], ["O", 0.857, 0.1917, 0.9633], ["O", 0.2162, 0.9954, 0.7965], ["O", 0.1525, 0.3573, 0.6342], ["O", 0.1122, 0.8974, 0.9194], ["Ta", 0.3907, 0.3466, 0.933], ["O", 0.4706, 0.4648, 0.6362], ["Sc", 0.1636, 0.7791, 0.7659], ["Sc", 0.0315, 0.174, 0.9362], ["O", 0.1749, 0.8308, 0.6356], ["O", 0.8526, 0.1642, 0.6361], ["O", 0.2121, 0.1848, 0.9154], ["O", 0.8326, 0.5207, 0.8544], ["O", 0.1281, 0.0836, 0.8471], ["O", 0.3499, 0.6914, 0.8989], ["O", 0.9417, 0.6679, 0.6853], ["O", 0.869, 0.0109, 0.9128], ["O", 0.3251, 0.1731, 0.6378], ["O", 0.4778, 0.9646, 0.6371], ["Ta", 0.4379, 0.5206, 0.8224], ["O", 0.7235, 0.9931, 0.6939], ["O", 0.1276, 0.6589, 0.9169], ["O", 0.3519, 0.8258, 0.783], ["Ta", 0.481, 0.7617, 0.7843], ["O", 0.2483, 0.163, 0.6936], ["Sc", 0.9652, 0.7907, 0.7185], ["Ta", 0.9946, 0.7029, 0.9336], ["O", 0.3645, 0.4476, 0.6952], ["O", 0.4771, 0.9907, 0.9633], ["O", 0.3329, 0.5507, 0.794], ["O", 0.9587, 0.6121, 0.7433], ["O", 0.7223, 0.2069, 0.9084], ["O", 0.8542, 0.7291, 0.9082], ["O", 0.0002, 0.2054, 0.6809], ["Ta", 0.3352, 0.8088, 0.6595], ["O", 0.1521, 0.817, 0.9662], ["O", 0.6032, 0.6453, 0.7938], ["O", 0.5937, 0.6051, 0.8566], ["O", 0.8333, 0.77, 0.7514], ["O", 0.5353, 0.376, 0.9079], ["Ta", 0.8381, 0.3405, 0.9373], ["O", 0.8143, 0.2627, 0.7403], ["O", 0.0053, 0.0081, 0.6343], ["O", 0.3325, 0.5304, 0.8543], ["Sc", 0.1549, 0.9988, 0.6621], ["O", 0.979, 0.4875, 0.6334], ["Ta", 0.8046, 0.5085, 0.664], ["O", 0.8477, 0.6905, 0.9638], ["Sc", 0.9034, 0.5072, 0.817], ["O", 0.3287, 0.6721, 0.6325], ["O", 0.7053, 0.8664, 0.6367], ["Sc", 0.1003, 0.1915, 0.7198], ["O", 0.1231, 0.3929, 0.726], ["Ta", 0.313, 0.1876, 0.7817], ["Ta", 0.2212, 0.5535, 0.9283], ["O", 0.1792, 0.9242, 0.7354], ["O", 0.1842, 0.2145, 0.7622], ["Ta", 0.7316, 0.0595, 0.7345], ["O", 0.0058, 0.4476, 0.7847], ["O", 0.7505, 0.4998, 0.7929], ["O", 0.6937, 0.33, 0.9643], ["O", 0.3469, 0.1741, 0.9634], ["Sc", 0.3145, 0.9868, 0.9425], ["Ta", 0.0682, 0.9107, 0.8275], ["Ta", 0.9911, 0.4537, 0.7455], ["O", 0.6453, 0.9346, 0.7673], ["Sc", 0.7172, 0.5406, 0.8834], ["O", 0.0315, 0.3703, 0.9213], ["Ta", 0.7779, 0.8347, 0.9303], ["Ta", 0.3164, 0.588, 0.7151], ["O", 0.1831, 0.3348, 0.9638], ["O", 0.0104, 0.7212, 0.8006], ["O", 0.4301, 0.1946, 0.7514], ["O", 0.6734, 0.8342, 0.9644], ["O", 0.3988, 0.33, 0.8113], ["O", 0.6344, 0.4846, 0.6821]]}, "definitions": "The barrier for holes is the channel's valence edge less the insulator's, and that for electrons is the insulator's conduction edge less the channel's. By our own rule, the glass's valence edge passes over one filled level for every 20 anions, which in oxides usually puts it 0.2 to 0.7 eV under the highest, and with nitrogen can put it further. Its conduction edge passes over up to as many empty levels that are spread over fewer than ten atoms.", "run_times": ["r²SCAN and HSE06 on the channel's crystal (8 atoms): 8 s on 16 vCPUs (Intel Xeon).", "melt, quench and vibrations of the glass with PET-MAD, 6 runs (96 atoms): 1,505 to 1,688 s each on 4 vCPUs (AMD EPYC).", "r²SCAN relaxation of the glass in the DFT code, 6 runs (96 atoms): 323 to 549 s each on 16 vCPUs (Intel Xeon).", "levels of the glass in the DFT code, once with HSE06 and twice with dielectric-dependent PBE0, 6 runs (96 atoms): 288 to 812 s each on 16 vCPUs (Intel Xeon).", "melt and quench of the insulator on the channel with PET-MAD, 10 runs (276 atoms): 730 to 1,356 s each on 16 vCPUs (AMD EPYC, Intel Xeon).", "r²SCAN relaxation of the stack in the DFT code, 10 runs (372 atoms): 285 to 826 s each on 16 vCPUs (AMD EPYC, Intel Xeon)."]}